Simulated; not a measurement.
{"formula": "Rb2Li14Hf3O14", "space_group": "Immm", "property": "relaxed structure and formation energy", "method": {"name": "r²SCAN", "program": "dft", "known_error": "On oxides and halides in our tests, it missed measured formation enthalpies by 0.07 eV per atom and volumes by 1% on average. Its competing phases and elements may have used any of our builds. Put on one zero, their energies agreed within 0.13 meV per atom in nine of ten, but about one magnetic run in fifty ended in another state."}, "notes": ["A learned potential took the relaxation's first steps, and DFT finished it. No distortion of lower symmetry was looked for, except any that an order of spins or orbitals brings, so the crystal may be unstable against one.", "The values with spin–orbit coupling rest on a further run, with no atom moved. All the others leave it out.", "The hull is built from a list of measured and predicted phases of these elements, in the same method. Most of those were relaxed by a learned potential and then loosely by DFT, which in a few left the potential's cell as it was.", "In our tests the cohesive energies of 22 transition metals missed by 0.4 eV per atom on average, and a compound carries its elements' errors in proportion.", "A label such as Li1 counts that element's sites, in the structure's order.", "The formation energy is relative to bcc Rb, bcc Li, hcp Hf and O₂ molecules.", "Our list of phases has no other structure of this formula, so none was compared.", "The gap in r²SCAN is typically 20 to 30% too narrow, by our tests."], "values": {"formation_energy_eV_per_atom": -2.515, "energy_above_hull_meV_per_atom": 0, "cohesive_energy_eV_per_atom": 5.01, "band_gap_eV": 5.41, "gap_is_direct": false, "least_direct_gap_eV": 5.46, "density_g_per_cm3": 4.86, "volume_Å3_per_atom": 10.63, "magnetic_order": "none", "formation_energy_with_spin_orbit_eV_per_atom": -2.514, "band_gap_with_spin_orbit_eV": 5.4, "least_direct_gap_with_spin_orbit_eV": 5.45, "dimensions_of_bonding": 3, "is_polar": false, "nearest_neighbours_Å": {"Li–O": 1.89, "Hf–O": 2.03, "Rb–O": 3.03}, "neighbours": {"Rb": "10 O (4 at 3.03, 2 at 3.07 and 4 at 3.39 Å), 6 Li (4 at 3.16 and 2 at 3.32 Å) and 1 Rb at 3.31 Å [2 more O at 3.90 Å]", "Li1 and Li2": "4 O at 1.89 to 2.08 Å [LiO₄ tetrahedron, angles 99 to 119°]", "Li3": "4 O at 1.92 to 2.10 Å [LiO₄, with angles of 93 to 143°]", "Hf1 and Hf2": "6 O at 2.03 to 2.26 Å [HfO₆ octahedron, uneven bonds, angles 76 to 106°]", "O1": "6 Li (2 at 1.96 and 4 at 2.10 Å) and 1 Hf at 2.08 Å", "O2": "3 Li (1 at 1.89 and 2 at 1.99 Å), 2 Hf at 2.11 and 2.26 Å and 2 Rb at 3.39 Å", "O3": "4 Li (2 at 1.94, 1 at 1.95 and 1 at 2.08 Å), 1 Hf at 2.03 Å and 2 Rb at 3.03 Å", "O4": "4 Li at 1.92 Å, 1 Hf at 2.08 Å and 1 Rb at 3.07 Å"}, "shortest_distances_of_other_pairs_Å": {"Li–Li": 2.21, "Li–Hf": 2.81, "Hf–Hf": 3.37, "Rb–Hf": 3.48}, "lowest_mixture_of_other_formulas": [{"formula": "Li8HfO6", "space_group": "R-3", "share_of_atoms": 0.727, "formation_energy_eV_per_atom": -2.402, "structure_is_from": "the Materials Project"}, {"formula": "Rb2HfO3", "space_group": "Cmcm", "share_of_atoms": 0.182, "formation_energy_eV_per_atom": -2.698, "structure_is_by_analogy": true}, {"formula": "Li6Hf2O7", "space_group": "C2/c", "share_of_atoms": 0.091, "formation_energy_eV_per_atom": -2.82, "structure_is_from": "the Materials Project"}], "energy_above_that_mixture_meV_per_atom": -21}, "structure": {"cell": {"a": 7.253, "b": 7.749, "c": 12.483}, "sites": [["Rb", "4e", 0.2719, 0, 0], ["Li", "4g", 0, 0.3445, 0], ["Li", "8l", 0, 0.3575, 0.2698], ["Li", "16o", 0.2272, 0.3412, 0.1357], ["Hf", "2c", 0.5, 0.5, 0], ["Hf", "4i", 0, 0, 0.2298], ["O", "4f", 0.2133, 0.5, 0], ["O", "8l", 0, 0.1787, 0.3727], ["O", "8l", 0, 0.2089, 0.1315], ["O", "8m", 0.2849, 0, 0.2461]], "relaxed_in": "r²SCAN", "before_relaxation": {"source": "a guess, made by putting other elements into another crystal's structure, and relaxing or resizing it with learned potentials", "space_group": "Immm", "cell": {"a": 7.25, "b": 7.734, "c": 12.501}, "sites": [["Rb", "4e", 0.2712, 0, 0], ["Li", "4g", 0, 0.3452, 0], ["Li", "8l", 0, 0.3577, 0.2702], ["Li", "16o", 0.2268, 0.3407, 0.1354], ["Hf", "2c", 0.5, 0.5, 0], ["Hf", "4i", 0, 0, 0.2299], ["O", "4f", 0.2134, 0.5, 0], ["O", "8l", 0, 0.179, 0.373], ["O", "8l", 0, 0.2089, 0.1318], ["O", "8m", 0.2847, 0, 0.2467]]}}, "notes_on_the_results": {"notes": ["Through its 4 O, Li1 shares edges with 5 Li, and corners with 6 Li (Li–O–Li 114°) and 4 Hf. Through its 4 O, Li2 shares edges with 3 Li and 1 Hf, and corners with 5 Li (Li–O–Li 91 to 119°) and 3 Hf. Through its 4 O, Li3 shares edges with 3 Li and 2 Hf, and corners with 7 Li (Li–O–Li 91 to 174°) and 1 Hf. Through its 6 O, Hf1 shares edges with 8 Li and 2 Hf, and corners with 8 Li. Through its 6 O, Hf2 shares edges with 6 Li and 1 Hf, and corners with 10 Li. That count leaves out Rb.", "The relaxed crystal is itself among the listed phases, one built by analogy with a form of Rb₂Li₁₄Pb₃O₁₄.", "No moments survive from a start with parallel spins.", "The band gap is indirect, from the zone-boundary point k = (0, 0, 1) to Γ. The least direct gap lies at Γ. Here k is in the reciprocal axes of the conventional cell."]}, "run_times": {"relaxation_and_ground_state": ["The learned potential PET-MAD, first guess at the structure, which DFT may not use (33 atoms): 9 s on 4 vCPUs (AMD EPYC).", "r²SCAN single point, 2 runs (33 atoms): 14 s (16 k-points) and 64 s (32 k-points, spin-polarised) on 4 vCPUs.", "r²SCAN single point (33 atoms, 5×5×5 k-mesh): 15 s on 16 vCPUs (Intel Xeon).", "r²SCAN relaxation (33 atoms, 32 k-points, 6 steps): 13 s on 16 vCPUs (Intel Xeon).", "r²SCAN single point with band energies (33 atoms, 32 k-points, bands at 46 k-points): 15 s on 16 vCPUs (Intel Xeon).", "r²SCAN single point with band energies (33 atoms, 32 k-points, bands at 8 k-points): 32 s on 4 vCPUs (Intel Xeon).", "r²SCAN+SOC single point with band energies (33 atoms, 16 k-points, bands at 10 k-points): 15 s on 16 vCPUs (Intel Xeon).", "Together these used 23 vCPU-minutes."]}}